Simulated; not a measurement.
{"formula": "ZnRu(NH3)4(NO)(OH)Cl4", "space_group": "Cmc2_1", "property": "orbital make-up of the electronic states", "method": {"name": "r²SCAN+rVV10, with Löwdin's projections of the states", "program": "our DFT code", "known_error": "In our tests on 61 crystals, our DFT code and VASP agreed within 0.05 eV on a centre and 1 point on a share nine times in ten, but another choice of orbitals often changes a share by 10 to 60% of itself, and typically moves a centre by 0.1 eV, or by 0.3 for an early metal's d and 0.7 for a metal's p."}, "notes": ["Our DFT code projects the states on free atoms' orbitals, made orthogonal by Löwdin's method, and our own script averages over energy, so counts and shares are approximate.", "A shell's centre is the mean energy of the middle 80% of its filled states, over all its element's atoms, and its marks are the means around their 10% and 90% points. Its count includes its share of the bonds, so a formally empty shell has one too.", "What a shell has below the lowest energy that is counted, as in the 2s bands of N, O and F, is left out, so its count can be short.", "In our tests against measurement (in arXiv:1505.05245 and arXiv:2007.11150), r²SCAN put the d states of Zn and Cd 1.6 to 3.2 eV too high.", "Energies are from the valence-band top, and states are counted down to −12 eV, or −17 for Zn 3d. A shell may have gaps between its marks, so its centre is a mean and needn't be a level. Weight in a distant band can pull a mark far out, and the centre too.", "The shares of the highest filled and the lowest empty state are means over any states that are degenerate with them. Those within 0.3 eV can differ, since a flatter band nearby can outweigh that state.", "The rest of the states lies in shells that aren't named, such as most elements' outer s, or in no orbital, as between the atoms. Most metals' empty p shells aren't projected on, so their neighbours' counts and shares take in part of that weight.", "The remaining notes are on the crystal's structure and ground state.", "In a crystal of molecules, the gap in r²SCAN+rVV10 was typically 35 to 45% narrower than by G₀W₀ in our tests."], "values": {"filled_shells": {"Zn 3d": {"electrons_per_atom": 10.0, "centre_eV": -5.11, "lower_mark_eV": -5.2, "upper_mark_eV": -3.9}, "Ru 4d": {"electrons_per_atom": 6.2, "centre_eV": -1.98, "lower_mark_eV": -6.4, "upper_mark_eV": 0.0}, "O 2p": {"electrons_per_atom": 4.4, "centre_eV": -4.27, "lower_mark_eV": -8.0, "upper_mark_eV": -0.7}, "N 2p": {"electrons_per_atom": 3.9, "centre_eV": -5.78, "lower_mark_eV": -7.6, "upper_mark_eV": -2.3}, "H 1s": {"electrons_per_atom": 0.4, "centre_eV": -6.55, "lower_mark_eV": -7.4, "upper_mark_eV": -4.0}, "Cl 3p": {"electrons_per_atom": 5.7, "centre_eV": -1.45, "lower_mark_eV": -3.4, "upper_mark_eV": -0.8}}, "shares_within_0.3_eV_of_the_valence_band_top_percent": {"Ru 4d": 86, "Cl 3p": 5, "H 1s": 4, "N 2p": 3, "O 2p": 1}, "shares_within_0.3_eV_of_the_conduction_band_bottom_percent": {"N 2p": 43, "Ru 4d": 28, "O 2p": 25, "H 1s": 1, "the rest": 2}, "shares_of_the_highest_filled_state_percent": {"Ru 4d": 84, "Cl 3p": 7, "N 2p": 4, "H 1s": 4, "O 2p": 1, "the rest": 1}, "shares_of_the_lowest_empty_state_percent": {"N 2p": 43, "Ru 4d": 28, "O 2p": 25, "H 1s": 1, "the rest": 2}}, "structure": {"cell": {"a": 7.823, "b": 16.209, "c": 9.168}, "sites": [["Zn", "4a", 0, 0.1164, -0.0047], ["Ru", "4a", 0, 0.3889, 0.1103], ["O", "4a", 0, 0.262, 0.3307], ["O", "4a", 0, 0.4825, 0.9724], ["N", "4a", 0, 0.3094, 0.2375], ["N", "8b", 0.1907, 0.4539, 0.2236], ["N", "8b", 0.1936, 0.3382, 0.9757], ["H", "4a", 0, 0.465, 0.5232], ["H", "8b", 0.1481, 0.4783, 0.3205], ["H", "8b", 0.1511, 0.3195, 0.8759], ["H", "8b", 0.2134, 0.1185, 0.458], ["H", "8b", 0.2057, 0.0827, 0.7445], ["H", "8b", 0.2497, 0.2878, 0.0225], ["H", "8b", 0.2335, 0.5022, 0.1621], ["Cl", "4a", 0, 0.0215, 0.4475], ["Cl", "4a", 0, 0.1852, 0.7758], ["Cl", "8b", 0.2511, 0.1468, 0.1024]], "relaxed_in": "r²SCAN+rVV10", "starting_structure": "a calculated one from the Materials Project"}, "ground_state": {"method": "r²SCAN+rVV10", "program": "our DFT code", "energy_above_hull_meV_per_atom": 45, "magnetic_order": "none"}, "run_times": {"this_property": ["Our DFT code, r²SCAN+rVV10 single point with density of states (52 atoms, 48 k-points, 384-point k-mesh for the density of states): 4.5 min on 16 vCPUs (Intel Xeon)."]}}